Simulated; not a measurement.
{"formula": "Sr2Pd3AuZn4", "space_group": "P-4m2", "property": "optical response and colour of a metal", "method": {"name": "r²SCAN", "program": "dft", "known_error": "In our tests on 21 metals, its reflectance near 633 nm missed the measured one by 4 percentage points in the median, but by 19 to 28 in copper, TiN and AuAl₂, and in an earlier test by 38 in VN."}, "notes": ["The spectrum is that of independent particles, without local fields or spin–orbit coupling. The free electrons' damping isn't calculated, but taken as 0.1 eV. The transitions between bands are smeared by 0.1 eV, and their lifetimes, which would smooth peaks and dips, are left out.", "A reflectance is a flat surface's at normal incidence, and the colour is that of its mirror reflection in daylight. They and ε are means over polarisations. The film is free-standing and has that mean ε, and the sunlight is AM1.5G. The sphere is far smaller than the wavelength, and a value for a range is a mean over photon energy.", "The lowest plasmon is taken as the first energy at which ε₁ rises through zero with an ε₂ under 2, or under 5 if that zero is sharp. The strongest peak of energy loss can lie far higher. Over 8 eV ε₁ often grazes zero, so the plasmon can be many eV wide, and another zero could have counted. Its energy hasn't been tested against measurement."], "structure": {"cell": {"a": 4.449, "c": 10.145}, "sites": [["Sr", "2g", 0, 0.5, 0.2484], ["Pd", "1a", 0, 0, 0], ["Pd", "2g", 0, 0.5, 0.6208], ["Au", "1b", 0.5, 0.5, 0], ["Zn", "1c", 0.5, 0.5, 0.5], ["Zn", "1d", 0, 0, 0.5], ["Zn", "2g", 0, 0.5, 0.8694]], "relaxed_in": "r²SCAN", "starting_structure": "a calculated one from the Alexandria database"}, "values": {"unscreened_plasma_energy_of_free_electrons_eV": 4.4, "least_unscreened_plasma_energy_over_polarisations_eV": 2.84, "polarisation_of_plasmon_and_onset": "across c", "lowest_plasmon_eV": 10.25, "interband_onset_eV": null, "reflectance_percent": {"450 nm": 56, "550 nm": 68, "633 nm": 71, "650 nm": 72}, "permittivity_at_633_nm": {"ε1": -12, "ε2": 12}, "interband_ε2": {"0.5 eV": 82, "0.75 eV": 52, "1 eV": 49, "1.25 eV": 27, "1.5 eV": 24, "2 eV": 11, "3 eV": 6.0, "5 eV": 3.1}, "plasmonic_quality_−ε1/ε2_at_633_nm": 1.0, "colour_CIELAB": {"L*": 86, "a*": -2, "b*": 10, "C*": 10}, "sunlight_absorbed_by_an_opaque_piece_percent": 29, "daylight_through_a_10_nm_film_percent": 37, "width_of_hyperbolic_range_eV": 0.0, "absorption_of_a_small_sphere_in_water_um2_per_um3": {"400 to 700 nm": 30, "700 to 1350 nm": 3.8}, "mean_interband_ε2_from_800_to_2500_nm": 44}, "ground_state": {"method": "r²SCAN", "program": "dft", "energy_above_hull_meV_per_atom": 46, "magnetic_order": "none"}, "notes_on_the_results": {"notes": ["The free electrons' plasma energy is 4.40 eV (5.0 across c and 2.8 along c). The plasmon is given for light polarised across c, where the crystal conducts best. That polarisation's ε₁ first rises through zero at 6.08 eV, but with an ε₂ of 2.5 that is too damped to count as a plasmon. With such a loss a zero counts only if its width is under a fifth of its energy, and this one's width is more than that energy. The lowest zero that is sharp, or has little loss, is the plasmon at 10.25 eV.", "For light polarised across c, the ε₂ of the transitions between bands is already over 1 at 0.3 eV, the lowest energy that is looked at, so no onset is given. A clear window, in which it stays under 1 just above the plasmon, is looked for only where the plasmon lies under 5 eV.", "Between 0.5 and 5 eV, a small sphere of it in water absorbs with its most prominent peak at 4.60 eV, where its cross-section for each volume is 112 μm² per μm³ and ε is −2.0 + 3.6i for the polarisation that absorbs most. The sphere's plasmon needs ε₁ near −3.5 and a small ε₂.", "From 0.51 eV to 0.94 eV, ε₁ is negative for one polarisation and positive for another, and that is the widest of several such stretches. But to count as hyperbolic it has to be larger in size than ε₂ in both, and no such range is 0.05 eV wide. Within that stretch it comes nearest at 0.72 eV, where ε is −60 + 56i across c and 36 + 56i along c."]}, "run_times": {"this_property": ["r²SCAN single point with independent-particle optics (10 atoms, 294 k-points, 147-point k-mesh for the optics, 156 bands, k·p interpolation between the k-points): 94 s on 4 vCPUs (AMD EPYC)."]}}